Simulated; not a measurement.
{"formula": "NbRuGa", "space_group": "P6_3/mmc", "property": "Bader charges", "method": {"name": "r²SCAN, with Bader's analysis of the density", "program": "our DFT code", "known_error": "In our tests on over 100 crystals, our DFT code's and VASP's mean charges of an element differed by 0.01 e in the median, and by about 0.3 e at most, in perchlorates, where our DFT code's match a calculation with all the electrons."}, "notes": ["A Bader charge is not an oxidation state: in a salt it's usually smaller, and in an alloy it also counts how the atoms share the space.", "Our own script averages the atoms' charges, and gives any maximum of the density on a bond between two like atoms of a non-metal or metalloid to those atoms.", "Electrons between the atoms, as in an electride, count as an atom's unless the density has a maximum there."], "structure": {"cell": {"a": 4.425, "c": 5.343}, "sites": [["Nb", "2a", 0, 0, 0], ["Ru", "2c", "1/3", "2/3", 0.25], ["Ga", "2d", "1/3", "2/3", 0.75]], "relaxed_in": "r²SCAN", "starting_structure": "a calculated one from the Alexandria database"}, "values": {"mean_charges_e": {"Nb": 0.99, "Ru": -0.92, "Ga": -0.07}, "mean_basin_volumes_Å3": {"Nb": 13.8, "Ru": 18.1, "Ga": 13.4}}, "ground_state": {"method": "r²SCAN", "program": "our DFT code", "energy_above_hull_meV_per_atom": 128, "magnetic_order": "none"}, "run_times": {"this_property": ["Our DFT code, r²SCAN single point with Bader charges (6 atoms, 1,089 k-points): 20 s on 4 vCPUs (Intel Xeon)."]}}